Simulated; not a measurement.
{"formula": "Co2Pd2Pt5", "space_group": "P-1", "property": "magnetic moments under pressure", "method": {"name": "r²SCAN, from cells of slightly less and more volume with the shape and atoms relaxed, at 0 K", "program": "dft", "known_error": "In our tests of r²SCAN on three strongly magnetic metals, the net moment's fall with pressure was within 12% of the measured one in two of them, but three times too small in YFe₂, and in 29 crystals whose d ln m/d ln V was 1 or more, another meta-GGA found no magnetic order in half, and typically differed by a factor of two in the rest."}, "notes": ["The values leave out spin–orbit coupling.", "The remaining notes are on the crystal's structure and ground state.", "r²SCAN puts the magnetic metals Cr, Fe and Co too low in energy beside many of their compounds, so one that has been made can seem unstable, most of all where that element is among its competing phases.", "r²SCAN can give a metal moments that are too large, or that the real one lacks, and can choose the wrong order."], "values": {"log_moment_slope_with_log_volume": -0.05, "hydrostatic_bulk_modulus_GPa": 216}, "structure": {"cell": {"a": 4.743, "b": 4.743, "c": 7.224, "alpha": 109.45, "beta": 89.59, "gamma": 119.9}, "sites": [["Co", "2i", 0.11, 0.8936, 0.3394], ["Pd", "2i", 0.3292, 0.6653, 0.0013], ["Pt", "1a", 0, 0, 0], ["Pt", "2i", 0.2173, 0.7821, 0.6623], ["Pt", "2i", 0.4541, 0.565, 0.3379]], "relaxed_in": "r²SCAN", "starting_structure": "a calculated one from the Alexandria database"}, "ground_state": {"method": "r²SCAN", "program": "dft", "energy_above_hull_meV_per_atom": 55, "magnetic_order": "ferromagnetic"}, "notes_on_the_results": {"notes": ["With 2% less and more volume (steps of 0.02 in ln V), and the shape and atoms relaxed, in the same magnetic order, the pressure changes by +4.49 and −4.15 GPa, which is a bulk modulus of 216 GPa. Each 1% of volume changes a by 0.35%, b by 0.33% and c by 0.33%, and the angles too.", "The integral of the spin density's size, which is 0.84 μB per atom, changes by +0.29% when squeezed and by +0.10% when stretched, so d ln m/d ln V is −0.05. The net moment changes by +0.008 and +0.012 μB per formula unit."]}, "run_times": {"this_property": ["r²SCAN relaxation in a fixed cell, 11 runs (9 atoms, 792 k-points, spin-polarised): from 95 s (3 steps) to 5.0 min (4 steps) on 16 vCPUs (Intel Xeon), summing to 37 min."]}}